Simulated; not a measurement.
{"formula": "K2LaReO6", "space_group": "Fm-3m", "property": "band gap", "method": {"name": "HSE06, without phonons or spin–orbit coupling, but for the values that name the coupling", "program": "dft", "known_error": "In our tests on 25 oxides of early transition metals to which it gave 2 to 4 eV, HSE06 missed the measured gap, mostly an edge of absorption, by 0.4 eV on average, and was usually too wide."}, "notes": ["The change that spin–orbit coupling makes to the gap is from HSE06 made self-consistent with it."], "values": {"band_gap_eV": 2.9, "gap_type": "indirect, but nearly direct", "valence_top_at": "Γ", "conduction_bottom_at": "X", "least_direct_gap_eV": 2.93, "least_direct_gap_at": "X", "band_gap_with_spin_orbit_eV": 2.88, "least_direct_gap_with_spin_orbit_eV": 2.91}, "structure": {"cell": {"a": 8.524}, "sites": [["K", "8c", 0.25, 0.25, 0.25], ["La", "4a", 0, 0, 0], ["Re", "4b", 0.5, 0.5, 0.5], ["O", "24e", 0.28, 0, 0]], "relaxed_in": "r²SCAN", "starting_structure": "a calculated one from the Alexandria database"}, "ground_state": {"method": "r²SCAN", "program": "dft", "energy_above_hull_meV_per_atom": 35, "band_gap_eV": 2.0, "band_gap_with_spin_orbit_eV": 1.97, "magnetic_order": "none"}, "run_times": {"this_property": ["HSE06 single point (10 atoms, 4×4×4 k-mesh): 7 s on 16 vCPUs (Intel Xeon).", "HSE06 single point with band energies (10 atoms, 3×3×3 k-mesh, bands at 1 k-point): 10 s on 16 vCPUs (Intel Xeon).", "HSE06+SOC single point with band energies (10 atoms, 3×3×3 k-mesh, bands at 1 k-point): 21 s on 16 vCPUs (Intel Xeon).", "Together these used 10 vCPU-minutes."]}}